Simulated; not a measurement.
{"material": "amorphous Si₄₂C₄₀H₁₈ at 2.102 g/cm³", "family": "covalent amorphous films", "design": {"base": "Si", "second": "H", "second_percent": 18, "third": "C", "third_percent": 40, "fourth": null, "fourth_percent": 0, "packing": 86}, "nominal_atomic_percent": {"C": 40.0, "H": 18.0, "Si": 42.0}, "method": "One cell of this glass, which learned potentials quenched from the melt and DFT then relaxed. One cell's values scatter about the glass's. Springs hindered gas molecules from forming while it was hot, and where there is Si they also hinder any O from bonding to C or H. The density is an input. So fast a quench leaves far more dangling bonds than a real film has, and the composition may really crystallise or unmix. VASP then calculated the cells in r²SCAN+rVV10 at one k-point, without spin. A cell counts as relaxed if no force is over 0.15 eV/Å. A learned potential proposes how the ions follow a strain or a field, and directions in which it slides are pinned. That can leave one cell's modulus a fifth too high. The moduli are Voigt's averages, an upper bound. Neighbours are counted within 0.4 Å of the sum of their covalent radii but not across four-membered rings, and their means are over the atoms other than hydrogen. The mean bond length averages each kind of bond's median, and leaves out bonds to hydrogen. The formation energy is from the elements' crystals and molecules, whose runs had their own cutoff and k-meshes, with no correction. The electrons' responses are plain r²SCAN's. The spectrum is of independent electrons on a finer mesh, with the empty bands raised by HSE06's shift. The index is at 633 nm, from ε∞ in a finite field, with that spectrum's dispersion. A defect's absorption can pull a cell's index below √ε∞.", "check_against_measurements": {"summary": "Against measurements on deposited films, at their measured densities, this method's mean error, and its root-mean-square error in a change, were: Young's modulus 15% high and 31% (9 cases, and 4 with no value); index 31% high and 76% (10 cases, and 7 with no value); dielectric constant κ 4% low and 23% (13 cases, and 1 with no value). Over amorphous materials of all sorts, they were 1% high and 2% for 50 bond lengths, and 1% high and 13% for 53 coordination numbers. The index did no better than predicting no change. No formation energy or thermal conductivity was compared.", "properties": {"Young's modulus": {"bar": "missed, with an error in a change of 31%, against a bar of 22% and 143% for predicting no change", "least_change_taken_as_resolved": "37%"}, "dielectric constant κ": {"bar": "missed, with an error in a change of 23%, against a bar of 15% and 40% for predicting no change", "least_change_taken_as_resolved": "27%"}, "mean bond length": {"bar": "missed, with an error in a change of 2.7% among films, against a bar of 2% and 22% for predicting no change", "least_change_taken_as_resolved": "4%"}, "mean coordination number": {"bar": "missed, with an error in a change of 13% (15% among films), against a bar of 10% and 69% for predicting no change", "least_change_taken_as_resolved": "17%"}}, "failed": {"refractive index": "an error in a change of 76%, against a bar of 3.5% and 18% for predicting no change"}}, "atoms_in_the_cell": {"C": 45, "H": 20, "Si": 47}, "density_g_per_cm3": 2.102, "youngs_modulus_gpa": 143.259, "mean_coordination": 3.913, "mean_bond_length_angstrom": 1.916, "formation_energy_ev_per_atom": 0.144, "pressure_gpa": -6.644, "static_dielectric_constant": 7.996, "refractive_index": 2.406, "bulk_modulus_gpa": 66.939, "shear_modulus_gpa": 62.651, "electronic_dielectric_constant": 5.242, "hse06_gap_between_levels_at_gamma_ev": 1.621, "failures": [], "structure_from_the_learned_potential": {"cubic_cell_side_angstrom": 11.411, "positions_angstrom": {"C": [[7.843, 7.199, 3.504], [1.682, 9.709, 7.557], [5.742, 8.025, 9.656], [10.126, 0.927, 0.657], [3.944, 10.246, 9.128], [9.404, 5.047, 4.306], [0.714, 2.851, 10.791], [0.308, 8.4, 10.151], [2.354, 6.779, 5.721], [6.747, 8.108, 1.15], [4.721, 5.916, 0.424], [5.409, 2.246, 8.039], [0.314, 9.876, 1.557], [2.475, 9.271, 4.571], [6.564, 10.539, 7.801], [7.608, 5.675, 11.019], [8.542, 9.957, 1.907], [3.366, 3.961, 9.632], [7.417, 2.617, 11.171], [2.923, 10.049, 3.266], [6.273, 4.383, 2.507], [0.335, 4.275, 1.927], [3.275, 3.38, 5.697], [0.962, 11.055, 10.078], [3.21, 4.517, 2.536], [4.492, 8.389, 6.783], [10.863, 8.007, 4.062], [5.933, 10.178, 3.505], [4.343, 1.661, 3.093], [9.948, 7.433, 1.034], [1.758, 1.047, 1.298], [4.489, 1.276, 11.165], [5.278, 5.515, 7.728], [8.869, 4.483, 1.691], [6.353, 10.745, 10.963], [1.64, 5.703, 0.006], [7.172, 1.29, 1.976], [3.903, 0.038, 6.005], [4.555, 7.408, 3.213], [2.7, 1.546, 8.454], [3.116, 3.582, 1.264], [2.86, 7.121, 9.002], [3.259, 9.24, 0.215], [1.648, 7.36, 2.528], [8.511, 9.139, 10.256]], "H": [[7.365, 3.918, 6.94], [7.928, 1.331, 8.724], [5.222, 5.451, 6.619], [9.371, 4.503, 5.254], [7.098, 7.513, 7.296], [6.618, 2.412, 4.431], [9.184, 7.169, 6.044], [10.352, 9.996, 8.231], [10.111, 2.624, 3.387], [10.58, 8.992, 4.467], [1.802, 2.533, 3.593], [0.446, 5.922, 9.073], [7.241, 10.178, 7.014], [10.207, 11.386, 3.222], [0.943, 3.701, 8.186], [7.662, 2.908, 10.15], [7.361, 1.309, 6.416], [1.131, 0.142, 5.616], [0.778, 0.206, 3.669], [7.582, 5.294, 9.987]], "Si": [[9.954, 8.322, 10.776], [2.712, 4.978, 6.33], [3.564, 1.762, 1.311], [1.282, 9.655, 11.313], [9.387, 6.922, 4.597], [6.186, 3.905, 7.855], [9.399, 5.69, 0.376], [10.135, 10.916, 1.811], [1.491, 11.061, 2.515], [2.37, 11.149, 8.837], [6.904, 9.628, 9.457], [3.709, 1.857, 6.803], [7.247, 10.993, 2.695], [3.91, 8.461, 9.925], [4.735, 5.589, 2.25], [1.7, 5.608, 1.942], [8.681, 1.884, 0.92], [1.336, 7.733, 4.376], [3.526, 5.38, 8.446], [1.383, 2.872, 1.239], [0.113, 4.577, 0.008], [7.527, 9.584, 0.365], [1.279, 6.796, 9.966], [3.228, 8.493, 2.105], [1.738, 3.021, 9.24], [4.17, 2.241, 9.488], [3.367, 4.821, 11.28], [0.368, 1.063, 11.231], [8.43, 8.034, 1.976], [3.818, 7.891, 5.013], [3.158, 3.086, 3.872], [6.088, 2.488, 3.047], [6.145, 6.92, 11.239], [6.146, 8.327, 2.974], [4.391, 11.198, 3.931], [7.231, 4.24, 0.791], [10.198, 4.03, 2.908], [0.271, 9.751, 8.809], [11.362, 8.13, 2.192], [4.766, 10.209, 7.331], [6.341, 1.127, 0.152], [2.152, 10.538, 5.946], [2.666, 8.028, 7.364], [4.473, 10.772, 10.857], [5.743, 7.35, 7.879], [7.861, 5.279, 3.157], [6.845, 1.0, 7.77]]}}, "structure_relaxed_by_dft": {"cubic_cell_side_angstrom": 11.411, "positions_angstrom": {"C": [[7.85, 7.222, 3.553], [1.683, 9.706, 7.586], [5.757, 7.986, 9.66], [10.159, 0.899, 0.668], [3.96, 10.221, 9.151], [9.424, 5.067, 4.342], [0.726, 2.853, 10.826], [0.313, 8.406, 10.179], [2.366, 6.805, 5.753], [6.745, 8.083, 1.186], [4.694, 5.96, 0.451], [5.35, 2.189, 7.905], [0.33, 9.872, 1.588], [2.479, 9.269, 4.589], [6.579, 10.55, 7.797], [7.635, 5.671, 11.025], [8.545, 9.949, 1.916], [3.391, 3.958, 9.651], [7.45, 2.625, 11.14], [2.944, 10.043, 3.28], [6.298, 4.379, 2.514], [0.345, 4.264, 1.969], [3.717, 3.45, 5.822], [0.968, 11.049, 10.108], [3.242, 4.518, 2.597], [4.494, 8.394, 6.803], [10.878, 8.009, 4.08], [5.954, 10.175, 3.549], [4.393, 1.65, 3.104], [9.963, 7.462, 1.052], [1.778, 1.051, 1.331], [4.514, 1.283, 11.151], [5.086, 5.544, 7.497], [8.891, 4.562, 1.734], [6.38, 10.733, 10.955], [1.643, 5.686, 0.031], [7.185, 1.259, 1.923], [3.887, 11.398, 6.011], [4.569, 7.401, 3.26], [2.679, 1.513, 8.487], [3.143, 3.581, 1.304], [2.842, 7.136, 9.041], [3.267, 9.243, 0.24], [1.669, 7.358, 2.549], [8.512, 9.118, 10.264]], "H": [[6.617, 3.809, 5.984], [7.935, 1.423, 8.633], [4.859, 5.879, 6.453], [9.411, 4.546, 5.305], [7.093, 7.46, 7.287], [6.724, 2.341, 4.378], [9.224, 7.203, 6.097], [10.327, 9.986, 8.249], [10.075, 2.622, 3.42], [10.613, 9.002, 4.487], [1.931, 2.583, 4.02], [0.436, 5.921, 9.088], [7.232, 10.159, 7.0], [10.231, 11.368, 3.263], [0.946, 3.685, 8.208], [7.689, 2.929, 10.122], [7.356, 1.261, 6.318], [1.117, 0.146, 5.657], [0.803, 0.189, 3.717], [7.61, 5.321, 9.983]], "Si": [[9.978, 8.359, 10.813], [2.757, 5.065, 6.398], [3.596, 1.77, 1.325], [1.29, 9.65, 11.34], [9.394, 6.942, 4.64], [5.412, 3.771, 6.849], [9.426, 5.715, 0.394], [10.144, 10.903, 1.845], [1.504, 11.053, 2.546], [2.377, 11.109, 8.874], [6.92, 9.625, 9.449], [3.743, 1.696, 6.892], [7.254, 10.987, 2.709], [3.929, 8.447, 9.963], [4.754, 5.594, 2.273], [1.713, 5.593, 1.98], [8.686, 1.815, 0.864], [1.342, 7.742, 4.387], [3.469, 5.414, 8.516], [1.402, 2.879, 1.262], [0.109, 4.562, 0.045], [7.513, 9.549, 0.385], [1.26, 6.789, 10.002], [3.25, 8.481, 2.122], [1.746, 3.001, 9.27], [4.205, 2.241, 9.456], [3.366, 4.827, 11.317], [0.407, 1.048, 11.261], [8.443, 8.03, 2.006], [3.834, 7.916, 5.03], [3.331, 3.105, 3.947], [6.148, 2.473, 3.016], [6.163, 6.897, 11.262], [6.174, 8.314, 3.025], [4.407, 11.188, 3.959], [7.296, 4.237, 0.812], [10.19, 4.03, 2.937], [0.257, 9.757, 8.836], [11.378, 8.128, 2.211], [4.782, 10.199, 7.349], [6.365, 1.123, 0.116], [2.138, 10.527, 5.959], [2.671, 8.052, 7.404], [4.494, 10.772, 10.866], [5.73, 7.32, 7.872], [7.884, 5.297, 3.178], [6.851, 1.03, 7.697]]}}, "run_times": ["melt and quenches on learned NEPs in LAMMPS, and an anneal on PET-MAD-S 1.6, 6 runs (110 to 112 atoms): 4,125 to 5,482 s each on 4 vCPUs (AMD EPYC).", "r²SCAN+rVV10 relaxation in VASP, 5 runs (110 to 112 atoms): 459 to 1,306 s each on 16 vCPUs (AMD EPYC, Intel Xeon).", "r²SCAN response to a field in VASP, 3 runs (111 to 112 atoms): 1,269 to 2,100 s each on 16 vCPUs (AMD EPYC).", "r²SCAN response to a field in VASP (again, by damped steps, as the Born charges had missed their sum rule), 3 runs (111 to 112 atoms): 2,224 to 3,760 s each on 16 vCPUs (AMD EPYC).", "r²SCAN+rVV10 force constants in VASP, 3 runs (111 to 112 atoms): 608 to 850 s each on 16 vCPUs (AMD EPYC).", "r²SCAN+rVV10 elastic constants in VASP, 5 runs (110 to 112 atoms): 1,040 to 1,854 s each on 16 vCPUs (AMD EPYC, Intel Xeon).", "HSE06 levels in VASP, 3 runs (111 to 112 atoms): 113 to 128 s each on 16 vCPUs (AMD EPYC, Intel Xeon).", "r²SCAN optical spectrum in VASP, 3 runs (111 to 112 atoms): 358 to 451 s each on 16 vCPUs (AMD EPYC, Intel Xeon)."]}